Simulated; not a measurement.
{"formula": "ScVO4", "space_group": "Cmcm", "property": "point defect", "of": {"defect": "V on Sc's site"}, "method": {"name": "r²SCAN supercell at one k-point, searched from several starting structures in PBEsol, corrected for its size, and set against HSE06's band edges", "program": "VASP 6.6.1, with our DFT code for the band edges and the permittivity, and pydefect 0.10.1 for the correction"}, "notes": ["Charges from +2 to −4 were calculated, in a supercell of 72 atoms whose images lie 9.5 Å apart. There, at one mean-value k-point, away from Γ, VASP relaxed 36 defect structures with PBEsol, and then, with r²SCAN, the best at each charge that the defect held. A relaxation stops, often at its first step in the second functional, once it is predicted to gain under 4 meV more in the first or 8 meV in the second, and that gain is counted. One that runs out of steps may have up to 50 meV left. The size correction (after Kumagai and Oba) uses a static permittivity of 12.6 to 14.8 by axis.", "Only the nearest neighbours are listed, so longer bonds may be left out. In such a compound of V, HSE06's gap may be too wide as well as too narrow, and the levels' depths err with it. The edges' error also passes into the formation energies of charged states, and of those with a shallow or localised carrier.", "The remaining notes are on the crystal's structure and ground state.", "In our tests on thirteen oxides of pentavalent V, the gap in r²SCAN was from 13% narrower than the measured one to 30% wider, and more often wider."], "caution": "Some of these results are doubtful; see the notes after them.", "values": {"host_band_gap_eV": 4.63, "stable_charges": [2, 1, 0, -1], "further_charges_may_be_stable": true, "transition_levels": [{"charges": "+2/+1", "above_valence_band_eV": 1.66, "below_conduction_band_eV": 2.97}, {"charges": "+1/0", "above_valence_band_eV": 2.66, "below_conduction_band_eV": 1.97}, {"charges": "0/-1", "above_valence_band_eV": 3.69, "below_conduction_band_eV": 0.93}], "formation_energy_with_fermi_level_at_valence_band_top_eV": {"+2": -4.01, "+1": -2.35, "0": 0.31, "-1": 4.0}, "formation_energy_with_fermi_level_in_mid_gap_eV": -0.04, "growth_for_these_energies": {"favours_the_defect": "most", "chemical_potentials_from_elements_at_0_K_eV": {"V": -3.98, "Sc": -6.98}, "in_equilibrium_with": ["solid V₉O₁₇", "solid V₆O₁₃ from the Materials Project"]}, "opposite_growth": {"chemical_potentials_from_elements_at_0_K_eV": {"V": -6.36, "Sc": -7.99}, "in_equilibrium_with": ["O₂ gas at 1000 K and 1 bar", "solid Sc₂O₃ from the Materials Project"], "adds_to_formation_energy_eV": 1.36}, "unpaired_electrons": {"+2": 0, "+1": 1, "0": 2, "-1": 3}, "capture_of_a_carrier": {"charge_before": 0, "captures": "hole", "zero_phonon_line_eV": 2.66, "relaxation_energy_eV": 0.72, "mean_phonon_energy_meV": 93, "huang_rhys_factor": 7.7, "classical_barrier_to_nonradiative_capture_eV": 1.32, "emission_peak_if_radiative_eV": 1.95, "emission_width_at_300_K_eV": 0.62}}, "structure": {"cell": {"a": 5.682, "b": 8.43, "c": 6.518}, "sites": [["Sc", "4a", 0, 0, 0], ["V", "4c", 0, 0.3599, 0.25], ["O", "8f", 0, 0.2449, 0.0433], ["O", "8g", 0.24, 0.9752, 0.25]], "relaxed_in": "r²SCAN", "starting_structure": "a calculated one from the Open Quantum Materials Database"}, "ground_state": {"method": "r²SCAN", "program": "our DFT code", "energy_above_hull_meV_per_atom": 13, "magnetic_order": "none"}, "notes_on_the_results": {"notes": ["Aligned by the mean electrostatic potential, HSE06's valence-band top lies 0.66 eV below r²SCAN's, and its conduction-band bottom 0.56 eV above r²SCAN's, whose gap is 3.41 eV with the supercell's settings. Unless it is said below, a deep level stays put while those edges move, so its depth changes by that edge's shift.", "At a charge of +2, it has 6 O at 1.85 to 1.95 Å, where Sc had 6 O at 2.08 to 2.14 Å. At a charge of +1, with one unpaired electron and 86% of the atoms' spin on one V, it has 6 O at 1.87 to 2.01 Å, where Sc had 6 O at 2.08 to 2.14 Å. At a charge of 0, with two unpaired electrons and 81% of the atoms' spin on one V, it has 6 O at 1.95 to 2.05 Å, where Sc had 6 O at 2.08 to 2.14 Å. At a charge of −1, with three unpaired electrons and 65% of the atoms' spin on one V, it has 6 O at 1.97 to 2.09 Å, where Sc had 6 O at 2.08 to 2.14 Å.", "At a charge of 0 the defect can capture a hole from the valence-band top, which frees 2.66 eV. The atoms then move, by 1.0 amu^½ Å in mass-weighted distance, and give 0.72 eV to phonons, so the emission peaks at 1.95 eV. Of that relaxation, 0.33 eV is the correction for the cell's size, mostly for the ions' polarisation beyond it. The motion and its forces are only those within the cell. By the forces that set off that motion, the phonons' mean energy is 93 meV, and so the Huang–Rhys factor is 7.7. That makes the band 0.61 eV wide at half its height in the cold, and 0.62 eV at 300 K. The two states' parabolas cross 1.3 eV up, which is the classical barrier to capture without light. Any error in HSE06's gap passes into these energies. Stiff modes rule the phonons' mean energy, so the Huang–Rhys factor is a lower bound. This isn't the light of a transition within V's own d or f shells, which wasn't calculated. The hole is taken from its band's edge, though by this method it first traps itself in this crystal, by 0.45 eV, which would lower the zero-phonon line by as much. In our tests in GaN, this method's emission peaks were 0.15 to 0.9 eV too low.", "Where V has a partly filled d or f shell, its levels are less sure, since r²SCAN misplaces such a shell. At a charge of −2 a state with two unpaired electrons lay lowest in PBEsol, but had some of its charge in a band. So the one that was kept, with no unpaired electrons, may be an excited state, and that charge more stable than it seems.", "With the Fermi level at the valence-band top, the formation energy is 9.90 eV at a charge of −2 and 21.58 eV at −4. By these runs those charges are never stable, and in a larger cell the defect may not keep them.", "O₂ is taken as no richer than at 1000 K and 1 bar, and all else is at 0 K. With the Fermi level less than 2.35 eV above the valence-band top, or less than 0.62 eV below the conduction-band bottom, its energy is below zero, so it would form until it had pushed the Fermi level back.", "The remaining notes are on the crystal's structure and ground state.", "The crystal lies 13 meV per atom above another structure of this formula, a measured one (COD 4501809) in space group I4_1/amd."], "on_the_method": {"known_error": "This sort of defect wasn't checked systematically, but donors' levels deeper than 0.1 eV were 0.4 eV from measured ones on average, and anion vacancies' 0.6 eV; formation energies were 0.5 eV off for Schottky and Frenkel pairs, nearly all in halides, and a like calculation of neutral oxygen vacancies was 0.8 eV off."}}, "run_times": {"this_property": ["Our DFT code, r²SCAN single point (12 atoms, 60 k-points): 7 s on 4 vCPUs (AMD EPYC).", "Our DFT code, HSE06 single point with band energies (12 atoms, 45 k-points, bands at 5 k-points): 53 s on 16 vCPUs (AMD EPYC).", "Our DFT code, r²SCAN single point with band energies (12 atoms, 180 k-points, bands at 4 k-points): 8 s on 4 vCPUs (AMD EPYC).", "Our DFT code, r²SCAN DFPT Γ-point phonons, permittivity and Born charges with their ground state (12 atoms, 60 k-points, further k-points of its own for the field's response): 19 s on 16 vCPUs (AMD EPYC).", "pydefect, finite-size charge corrections, 38 runs: 2 to 4 s each on 4 vCPUs (AMD EPYC), summing to 88 s.", "Its runs, timed or not, include those on the perfect crystal, and any on an element, but not those behind its hull of competing phases."]}}